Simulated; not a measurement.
{"formula": "Mg2AgGa2Al2", "space_group": "C2/m", "property": "plasma frequency and Fermi velocity", "method": {"name": "r²SCAN", "program": "The DFT code and BoltzTraP2 26.3.1", "known_error": "In our tests on 28 metals, its plasma frequencies missed the measured ones by 13% in the median and were mostly too high, most of all in the magnets Fe and FeSn, at 1.7 and 2.6 times the measured."}, "notes": ["BoltzTraP2 interpolated the bands from 3290 irreducible k-points. The sums over the Fermi surface are at 300 K, without spin–orbit coupling. The plasma frequency is Drude's, unscreened. All electrons are taken to have one mean free path λ, which isn't calculated. Correlations that make electrons heavier are left out."], "values": {"plasma_frequency_eV": 6.82, "rms_fermi_velocity_1e5_m_per_s": 10.6, "resistivity_times_mean_free_path_1e-16_ohm_m2": 11.6, "lowest_plasma_frequency_eV": 6.0, "highest_plasma_frequency_eV": 7.64, "resistivity_times_mean_free_path_along_best_axis_1e-16_ohm_m2": 9.66, "resistivity_times_mean_free_path_along_worst_axis_1e-16_ohm_m2": 14.5}, "structure": {"cell": {"a": 11.181, "b": 4.115, "c": 6.344, "beta": 112.94}, "sites": [["Mg", "4i", 0.3888, 0, 0.6591], ["Ag", "2a", 0, 0, 0], ["Ga", "4i", 0.1068, 0, 0.6815], ["Al", "4i", 0.2492, 0, 0.1534]], "relaxed_in": "r²SCAN", "starting_structure": "a calculated one from the Alexandria database"}, "ground_state": {"method": "r²SCAN", "program": "dft", "energy_above_hull_meV_per_atom": 118, "magnetic_order": "none"}, "notes_on_the_results": {"notes": ["The plasma frequency is 7.64 eV at 9° from a, 6.71 along b and 6.00 at 9° from the normal to the ab plane, with a root mean square of 6.82. On their own k-mesh, these sums have 0.30 states per eV and atom at the Fermi level.", "The resistivity times λ is 9.66 × 10⁻¹⁶ Ω m² at 7° from a, 11.6 along b and 14.5 at 7° from the normal to the ab plane, with a harmonic mean of 11.6."]}, "run_times": {"this_property": ["r²SCAN single point with band energies, 8 runs (7 atoms, 360 k-points): from 10 s (bands at 164 k-points) to 31 s (bands at 1,645 k-points) on 16 vCPUs, summing to 2.3 min.", "BoltzTraP2, band interpolation and Boltzmann transport, 3 runs (7 atoms, 5 bands): from 10 s (437 irreducible k-points) to 14 s (1,171 irreducible k-points) on 4 vCPUs (Intel Xeon), summing to 36 s.", "BoltzTraP2, band interpolation and Boltzmann transport (7 atoms, 5 bands, 3,290 irreducible k-points): 49 s on 32 vCPUs (AMD EPYC).", "Together these used 65 vCPU-minutes."]}}